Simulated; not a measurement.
{"material": "amorphous SiO₂/largely crystalline HfO₂ with an oxide layer of 75% Ge and 25% Zr", "family": "dipole layers between amorphous silica and largely crystalline hafnia", "design": {"dopant": "Zr", "codopant": "Ge", "share": 75}, "added_cations_1e14_per_cm2": {"Ge": 5.44, "Zr": 1.81}, "method": "Learned potentials made this structure. NEP89 quenched the two films, and PET-MAD relaxed them, and then, with every mass set to 25 u, melted the middle of the stack at 5000 K, held it at 3200 K for 4.5 ps, cooled it to 1400 K in 9 ps and then to 100 K, and relaxed it. r²SCAN at 500 eV (PAW, Γ point, dipole correction) then relaxed it for up to 12 steps, towards 0.12 eV/Å. Atoms tagged 0 stayed where the potentials put them, and those tagged 2 moved as one body. The undoped stacks' and crystalline oxides' values were calculated beforehand in the DFT code, with the same PAW files. A threshold shift is the vacuum step of a blank, which is the same stack with a layer of HfO₂, less this stack's.", "check_against_measurements": "This method missed its check: for six elements, differences between mean shifts were 0.32 V off, where 0.25 was allowed and predicting no change gives 0.44. That supports a large change's direction, and not its size. The other quantities are unchecked. No measured shift was compared for Ge. No measured shift was compared for Zr.", "limits": "There is no silicon channel, gate metal or fixed charge, and the layer was put at the interface by hand. The potentials have no explicit long-range electrostatics. PET-MAD's energies favour large dipoles more than r²SCAN's do, so it probably exaggerates differences between layers. The slab's free faces can set its gap. The melt's height is fixed by an assumed volume for each oxide, which the added thickness mostly repeats.", "note": "This is one small glass. Its step scatters from glass to glass by 0.6 to 1.2 V, depending on the layer, so only the mean of many is a prediction. A state's shares are as the DFT code divides it among the atoms, and another division would give other shares.", "zero_of_the_shifts": "The blank only adds HfO₂ to HfO₂, which should shift nothing, yet its vacuum step lies 0.26 ± 0.05 V from that of the stack with no layer, for an unknown cause. So the zero of these shifts is unsure by about that much, and those from the blank were mostly more negative than the measured ones. This layer's mean shift is negative from the blank and positive from the stack with no layer, so the calculation doesn't show which way it moves a threshold.", "threshold_shift_of_all_cells_V": {"mean": -0.076, "standard_error": 0.07, "cells": 124, "mean_from_the_stack_with_no_layer": 0.179}, "r2SCAN": {"vacuum_step_hafnia_less_silica_eV": -1.366, "slab_gap_eV": 3.849, "highest_filled_state_shares": {"O": 0.94, "Si": 0.0, "Hf": 0.06, "Ge": 0.0, "Zr": 0.0}, "lowest_empty_state_shares": {"O": 0.38, "Si": 0.03, "Hf": 0.02, "Ge": 0.03, "Zr": 0.54}, "threshold_shift_V": 0.076, "largest_force_left_eV_per_angstrom": 0.367, "dopants": {"Ge": {"effective_coordination_number": 4.44, "oxygen_bond_angstrom": 1.796, "share_of_its_oxygens_on_Si": 0.25, "share_of_its_oxygens_on_Hf": 0.54}, "Zr": {"effective_coordination_number": 4.0, "oxygen_bond_angstrom": 2.01, "share_of_its_oxygens_on_Si": 0.38, "share_of_its_oxygens_on_Hf": 0.38}}, "Si_O_Si_bridges": 43, "oxygens_on_one_Si": 10, "O_O_bonds": 0}, "structure_from_the_learned_potentials": {"cell_angstrom": [10.5, 10.5, 29.0], "elements": "O Si O Si O O O Si Si Si Si O O O O O O O Si O O O O O O O O Si Si O O O Si Si Si Si O O O O O Si O Si Si O O Si O O O Si Si Si O O Si O O O O O O O O O O Si Si O O Si O O O Hf Hf O O O O Hf Hf O O Hf O O O Hf Hf O Hf O O O O O O Hf Hf Hf O Hf Hf O O O O O O O O O Hf Hf Hf O O O O Hf Hf O O O Hf O O Hf O Hf Hf O Hf O O O O Hf O O O O Ge O O O O O Ge O O Ge O Zr O O Ge O O Ge O O O O Ge Zr", "tags": "000111001000100001110011001000101100001100001110000111111100111110111110122111221122221221111121112222111211111111122221222222111121212122122222111111111111111111111111", "positions_angstrom": [[5.39, 8.342, 5.734], [2.246, 3.444, 5.818], [2.34, 6.485, 7.802], [2.565, 9.158, 11.231], [9.12, 5.169, 10.679], [3.072, 2.162, 15.216], [1.194, 2.421, 5.1], [0.856, 8.887, 6.316], [7.827, 4.292, 9.98], [4.861, 2.137, 6.432], [2.404, 6.354, 6.173], [0.125, 1.775, 7.425], [9.677, 9.182, 10.126], [1.341, 10.381, 5.879], [5.27, 7.155, 8.049], [6.27, 3.005, 6.444], [5.158, 4.375, 8.292], [3.585, 2.959, 10.21], [2.564, 1.831, 10.835], [7.331, 10.32, 14.389], [3.773, 2.955, 5.525], [7.704, 4.504, 8.328], [8.446, 2.264, 13.785], [4.11, 4.381, 12.419], [3.962, 6.274, 5.804], [1.108, 8.76, 7.914], [2.586, 8.247, 9.879], [6.443, 4.4, 7.297], [5.823, 9.786, 6.347], [7.312, 9.922, 5.758], [7.564, 0.155, 10.226], [1.628, 7.661, 5.578], [5.553, 5.097, 12.118], [7.113, 1.605, 10.701], [0.986, 2.712, 8.405], [5.941, 8.342, 8.905], [6.418, 5.698, 6.305], [5.719, 9.681, 7.976], [2.856, 0.255, 11.003], [1.102, 8.755, 11.884], [4.353, 1.982, 7.983], [0.433, 1.247, 5.922], [5.031, 0.62, 5.874], [8.786, 10.09, 6.311], [9.934, 2.052, 13.126], [5.323, 8.708, 10.317], [3.719, 8.694, 12.278], [1.553, 7.498, 8.815], [9.752, 8.802, 6.048], [9.444, 0.815, 5.459], [1.853, 4.984, 5.482], [2.473, 4.183, 12.516], [0.053, 4.188, 10.716], [5.14, 8.113, 11.803], [9.986, 0.551, 12.498], [2.292, 2.542, 12.282], [7.115, 1.323, 13.776], [5.93, 2.162, 9.809], [0.121, 3.906, 9.052], [8.699, 10.322, 7.927], [7.562, 8.201, 9.14], [6.456, 4.624, 10.799], [5.052, 6.537, 11.648], [0.461, 6.745, 9.675], [1.398, 1.846, 9.707], [2.088, 3.343, 7.416], [1.471, 4.802, 11.294], [8.384, 9.634, 9.32], [4.758, 2.998, 9.125], [8.231, 2.753, 10.349], [6.62, 1.414, 12.226], [5.295, 6.881, 6.447], [5.57, 8.584, 17.773], [7.774, 0.591, 23.896], [7.446, 9.341, 22.082], [4.775, 6.004, 19.814], [4.82, 2.179, 19.707], [0.806, 7.447, 20.278], [10.215, 0.596, 23.845], [4.917, 9.347, 21.886], [1.4, 0.338, 16.54], [4.767, 2.064, 16.174], [1.084, 4.091, 22.371], [2.523, 4.089, 23.898], [4.964, 7.595, 23.844], [8.92, 5.841, 23.471], [0.876, 4.111, 20.196], [7.774, 4.091, 23.9], [2.197, 2.341, 22.084], [10.013, 2.342, 19.816], [0.435, 8.816, 16.454], [9.29, 8.499, 17.609], [7.123, 4.278, 18.264], [8.518, 5.797, 18.068], [2.524, 0.59, 23.897], [9.801, 5.002, 14.868], [10.021, 9.634, 14.98], [8.672, 3.867, 19.624], [7.446, 2.342, 22.084], [3.668, 5.84, 23.472], [3.669, 9.339, 23.471], [6.334, 4.092, 22.373], [5.779, 2.588, 17.946], [9.848, 5.74, 19.726], [9.596, 9.296, 19.62], [2.196, 9.341, 22.083], [3.07, 5.417, 18.896], [6.149, 7.493, 20.263], [0.729, 5.788, 18.29], [3.097, 2.711, 18.597], [0.687, 2.566, 18.181], [5.779, 4.083, 20.11], [1.786, 10.271, 13.862], [7.155, 4.242, 16.265], [1.985, 0.813, 18.5], [1.083, 0.591, 22.372], [8.92, 2.341, 23.473], [10.215, 4.096, 23.842], [10.169, 2.348, 21.887], [8.755, 7.426, 19.979], [7.775, 7.591, 23.897], [1.084, 7.591, 22.369], [8.919, 9.341, 23.472], [2.524, 7.589, 23.896], [10.168, 9.35, 21.886], [10.168, 5.85, 21.886], [5.398, 9.394, 19.723], [1.056, 0.838, 20.247], [6.092, 0.737, 20.297], [2.086, 7.367, 18.752], [2.196, 5.839, 22.083], [7.478, 7.573, 18.293], [6.334, 7.591, 22.372], [3.81, 0.314, 19.299], [6.333, 0.59, 22.371], [7.493, 7.384, 15.284], [7.447, 5.84, 22.085], [10.215, 7.596, 23.842], [3.721, 7.815, 19.746], [3.669, 2.34, 23.473], [4.919, 2.346, 21.889], [4.964, 4.095, 23.844], [4.965, 0.592, 23.844], [4.918, 5.849, 21.888], [4.384, 8.997, 16.552], [1.889, 4.358, 16.528], [0.431, 2.226, 14.396], [1.939, 4.883, 13.865], [7.429, 9.359, 19.209], [9.522, 8.17, 12.918], [6.691, 8.688, 14.406], [5.985, 5.931, 18.217], [1.004, 9.309, 18.526], [1.688, 1.141, 14.961], [2.837, 8.332, 16.998], [7.869, 5.381, 14.89], [0.903, 7.024, 15.717], [6.588, 5.09, 13.362], [1.773, 4.138, 18.346], [4.382, 0.253, 16.641], [10.194, 3.129, 11.919], [0.138, 9.596, 13.311], [6.451, 8.435, 12.689], [9.108, 0.703, 19.374], [5.02, 8.606, 14.988], [5.998, 2.001, 14.714], [0.992, 5.298, 15.328], [9.845, 7.554, 11.114]]}, "structure_after_r2SCAN": {"cell_angstrom": [10.5, 10.5, 29.0], "elements": "O Si O Si O O O Si Si Si Si O O O O O O O Si O O O O O O O O Si Si O O O Si Si Si Si O O O O O Si O Si Si O O Si O O O Si Si Si O O Si O O O O O O O O O O Si Si O O Si O O O Hf Hf O O O O Hf Hf O O Hf O O O Hf Hf O Hf O O O O O O Hf Hf Hf O Hf Hf O O O O O O O O O Hf Hf Hf O O O O Hf Hf O O O Hf O O Hf O Hf Hf O Hf O O O O Hf O O O O Ge O O O O O Ge O O Ge O Zr O O Ge O O Ge O O O O Ge Zr", "tags": "000111001000100001110011001000101100001100001110000111111100111110111110122111221122221221111121112222111211111111122221222222111121212122122222111111111111111111111111", "positions_angstrom": [[5.39, 8.342, 5.734], [2.246, 3.444, 5.818], [2.34, 6.485, 7.802], [2.572, 9.171, 11.182], [9.117, 5.199, 10.634], [3.029, 2.373, 15.082], [1.194, 2.421, 5.1], [0.856, 8.887, 6.316], [7.836, 4.27, 9.987], [4.861, 2.137, 6.432], [2.404, 6.354, 6.173], [0.125, 1.775, 7.425], [9.72, 9.123, 10.05], [1.341, 10.381, 5.879], [5.27, 7.155, 8.049], [6.27, 3.005, 6.444], [5.158, 4.375, 8.292], [3.728, 2.918, 10.28], [2.623, 1.845, 10.845], [7.198, 10.353, 14.314], [3.773, 2.955, 5.525], [7.704, 4.504, 8.328], [8.411, 2.212, 13.659], [4.096, 4.457, 12.493], [3.962, 6.274, 5.804], [1.108, 8.76, 7.914], [2.609, 8.255, 9.837], [6.443, 4.4, 7.297], [5.823, 9.786, 6.347], [7.312, 9.922, 5.758], [7.61, 0.107, 10.192], [1.628, 7.661, 5.578], [5.568, 5.128, 12.163], [7.183, 1.583, 10.582], [0.986, 2.712, 8.405], [5.941, 8.342, 8.905], [6.418, 5.698, 6.305], [5.719, 9.681, 7.976], [2.913, 0.265, 10.994], [1.103, 8.807, 11.805], [4.353, 1.982, 7.983], [0.433, 1.247, 5.922], [5.031, 0.62, 5.874], [8.786, 10.09, 6.311], [9.906, 2.106, 13.016], [5.33, 8.749, 10.303], [3.688, 8.627, 12.227], [1.553, 7.498, 8.815], [9.752, 8.802, 6.048], [9.444, 0.815, 5.459], [1.853, 4.984, 5.482], [2.458, 4.234, 12.497], [0.077, 4.252, 10.678], [5.107, 8.068, 11.742], [10.053, 0.655, 12.292], [2.303, 2.583, 12.272], [7.06, 1.322, 13.604], [6.079, 2.173, 9.616], [0.121, 3.906, 9.052], [8.699, 10.322, 7.927], [7.561, 8.167, 9.128], [6.505, 4.543, 10.896], [5.081, 6.502, 11.485], [0.474, 6.724, 9.672], [1.48, 1.885, 9.696], [2.088, 3.343, 7.416], [1.525, 4.819, 11.213], [8.414, 9.585, 9.291], [4.808, 2.985, 9.111], [8.312, 2.738, 10.313], [6.6, 1.367, 12.057], [5.295, 6.881, 6.447], [5.203, 8.659, 17.53], [7.389, 0.764, 23.672], [7.06, 9.514, 21.858], [4.459, 6.205, 19.601], [4.462, 2.319, 19.533], [0.38, 7.641, 20.028], [9.829, 0.769, 23.621], [4.532, 9.52, 21.662], [1.32, 0.514, 16.361], [4.793, 2.28, 15.899], [0.698, 4.264, 22.147], [2.138, 4.263, 23.674], [4.579, 7.769, 23.62], [8.534, 6.014, 23.247], [0.525, 4.279, 19.98], [7.388, 4.264, 23.676], [1.811, 2.514, 21.859], [9.65, 2.461, 19.578], [0.303, 8.989, 16.211], [9.089, 8.662, 17.296], [6.718, 4.394, 18.049], [8.101, 5.832, 17.284], [2.139, 0.763, 23.673], [9.604, 5.022, 14.816], [9.929, 9.842, 14.752], [8.36, 4.094, 19.295], [7.061, 2.516, 21.86], [3.283, 6.014, 23.248], [3.284, 9.513, 23.247], [5.948, 4.266, 22.148], [5.469, 2.688, 17.839], [9.529, 5.876, 19.484], [9.215, 9.375, 19.295], [1.811, 9.514, 21.859], [2.722, 5.629, 18.738], [5.764, 7.698, 20.106], [0.374, 5.965, 18.058], [2.718, 2.924, 18.616], [0.348, 2.712, 17.98], [5.441, 4.264, 19.903], [1.791, 10.368, 13.771], [6.584, 4.087, 16.052], [1.662, 1.006, 18.332], [0.697, 0.764, 22.148], [8.534, 2.515, 23.249], [9.829, 4.27, 23.618], [9.783, 2.521, 21.663], [8.323, 7.421, 19.458], [7.389, 7.764, 23.673], [0.698, 7.764, 22.145], [8.534, 9.514, 23.248], [2.138, 7.763, 23.671], [9.782, 9.523, 21.662], [9.782, 6.023, 21.662], [5.11, 9.53, 19.458], [0.698, 1.038, 20.059], [5.764, 0.862, 20.083], [1.747, 7.57, 18.552], [1.811, 6.013, 21.859], [7.179, 7.749, 17.689], [5.948, 7.764, 22.147], [3.505, 0.477, 19.008], [5.948, 0.764, 22.147], [7.182, 7.569, 15.42], [7.061, 6.013, 21.861], [9.83, 7.769, 23.618], [3.373, 8.005, 19.516], [3.284, 2.513, 23.249], [4.533, 2.52, 21.665], [4.578, 4.268, 23.62], [4.579, 0.766, 23.619], [4.532, 6.023, 21.664], [4.083, 9.216, 16.302], [1.674, 4.495, 16.42], [0.377, 2.317, 14.293], [1.801, 4.97, 13.777], [7.124, 9.447, 18.813], [9.512, 8.246, 12.807], [6.45, 8.778, 14.348], [5.695, 6.102, 18.017], [0.699, 9.512, 18.324], [1.69, 1.293, 14.801], [2.532, 8.55, 16.771], [7.711, 5.45, 15.144], [0.692, 7.152, 15.481], [6.542, 5.286, 13.442], [1.47, 4.296, 18.212], [4.386, 0.44, 16.356], [10.193, 3.246, 11.894], [0.144, 9.698, 13.131], [6.399, 8.365, 12.666], [8.791, 0.812, 19.127], [4.748, 8.707, 14.782], [5.88, 2.062, 14.365], [0.798, 5.41, 15.198], [9.771, 7.5, 11.065]]}, "run_times": ["melt and quench of 2 cells with the learned potential PET-MAD, 64 runs (168 atoms): 2,061 to 5,232 s each on 4 vCPUs (AMD EPYC, Intel Xeon).", "r²SCAN relaxation, 128 runs (168 atoms): 105 to 713 s each on 16 vCPUs (AMD EPYC, Intel Xeon).", "HSE06 single point, 3 runs (168 atoms): 410 to 518 s each on 16 vCPUs (AMD EPYC)."]}